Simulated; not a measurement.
{"formula": "RbBr", "space_group": "Fm-3m", "property": "the electronic and static permittivities, Born charges and optical vibrations at Γ", "method": {"name": "the dielectric response, starting from the crystal as relaxed in revPBE+D3", "program": "our DFT code", "run_in": "revPBE+D3", "as_run": ["Our DFT code calculated the response to a field and the vibrations at Γ by perturbation theory in revPBE+D3, for the relaxed crystal."], "by_quantity": ["birefringence: revPBE+D3, of the electrons alone, at long wavelengths; in size", "refractive index: revPBE+D3, of the electrons alone, at long wavelengths"], "in_general": "Perturbation theory gives the electronic permittivity and, except in most magnets, the Born charges. Where it can't take the ground state's functional, another stands in. Harmonic vibrations give the ions' part. Against measurements, r²SCAN's electronic permittivity was typically 5% off (HSE06's 2%), at worst 31% high or 66% low, and the top frequency 3%. Across 120 crystals, r²SCAN's static permittivity was typically 4% off below 20, and 21% above. Our DFT code gives the electrons' response and force constants. A repeat uses VASP. Our own scripts take slopes where runs give only forces or Berry phases, impose symmetry and sum rules, find the modes, and apply Gonze and Lee's formulas."}, "notes": ["Our DFT code calculated the response to a field and the vibrations at Γ by perturbation theory in revPBE+D3, for the relaxed crystal."], "values": {"electronic_permittivity": 2.45, "static_permittivity": 5.2, "refractive_index": 1.564, "birefringence": 0, "lowest_optical_vibration_at_Γ_in_cm⁻¹": 84, "highest_vibration_at_Γ_without_the_longitudinal_shift_in_cm⁻¹": 84, "highest_vibration_at_Γ_with_the_longitudinal_shift_in_cm⁻¹": 122}, "structure": {"cell": {"a": 6.957}, "sites": [["Rb", "4a", 0, 0, 0], ["Br", "4b", 0.5, 0.5, 0.5]], "relaxed_in": "revPBE+D3", "starting_structure": "a measured one from the Crystallography Open Database"}, "notes_on_the_results": {"notes": ["Electronic permittivity ε∞, with the ions held: 2.45. Well below the gap and above the vibrations, the mean gives a refractive index of 1.564.", "Born charges in e, as means over directions: Rb +1.17, Br −1.17.", "Static permittivity, with the ions free and the cell held: 5.20. The ions' part comes from the vibration at 84 cm⁻¹, whose kinetic energy is 52% Br and 48% Rb.", "Optical vibrations at Γ, without the longitudinal shift, in cm⁻¹: 84* (×3). Those marked * are infrared-active. With the field that a long polar wave brings, the highest frequency in any direction is 122 cm⁻¹."]}, "run_times": {"this_calculation": ["Our DFT code, revPBE+D3 DFPT Γ-point phonons, permittivity and Born charges with their ground state (2 atoms, 5×5×5 k-mesh, 6×6×6 k-mesh for the field's response in a reduced basis): 10 s on 4 vCPUs (Intel Xeon)."]}}